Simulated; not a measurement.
{"formula": "KMgCoCl5", "space_group": "C2/c", "property": "magnetic ground state among collinear orders", "method": {"name": "r²SCAN+U+rVV10 (U = 2.3 eV on Co)", "program": "dft", "known_error": "On oxides and halides with a U in our tests, it told rightly whether a magnet has a net moment or is an antiferromagnet in 158 of 184, missed measured ordered moments by 0.3 μB on average, and gave an order to 10 of 11 that really have none. Its competing phases and elements may have used any of our builds. Put on one zero, their energies agreed within 0.13 meV per atom in nine of ten, but about one magnetic run in fifty ended in another state."}, "notes": ["The moments are spins alone, and a site's is that within a sphere whose radius is about 0.4 of its atom's shortest bond.", "A label such as Cl2 counts that element's sites, in the structure's order.", "In our tests on five chlorides and bromides, the gap in r²SCAN with a U was up to 1.5 eV too narrow."], "caution": "Some of these results are doubtful; see the notes after them.", "structure": {"cell": {"a": 8.444, "b": 11.301, "c": 9.017, "beta": 111.7}, "sites": [["K", "4e", 0, 0.3445, 0.25], ["Mg", "4a", 0, 0, 0], ["Co", "4e", 0, 0.6856, 0.25], ["Cl", "4e", 0, 0.0733, 0.25], ["Cl", "8f", 0.1161, 0.2019, 0.6078], ["Cl", "8f", 0.1897, 0.4298, 0.9433]], "relaxed_in": "r²SCAN+U+rVV10 (U = 2.3 eV on Co)", "starting_structure": "a calculated one from the Alexandria database"}, "values": {"magnetic_order": "antiferromagnetic", "kind_of_order_is_decided_in_this_method": true, "net_moment_μB_per_formula_unit": 0.0, "site_moments_μB": {"Co": [2.59, -2.59], "Cl2": [0.04, -0.04], "Cl3": [0.04, -0.04]}, "list_of_orders": [{"order": "the ground state's order (spins opposed in all of the Co–Co pairs at 5.12 Å and none at 6.16 Å)", "energy_meV_per_magnetic_atom": -0.8}, {"order": "spins opposed in half of the Co–Co pairs at 5.12 Å and half at 6.16 Å", "energy_meV_per_magnetic_atom": -0.7}, {"order": "spins opposed in none of the Co–Co pairs at 5.12 Å and all at 6.16 Å", "energy_meV_per_magnetic_atom": -0.7}, {"order": "spins opposed in half of the Co–Co pairs at 5.12 Å and all at 6.16 Å", "energy_meV_per_magnetic_atom": -0.4}, {"order": "parallel spins", "energy_meV_per_magnetic_atom": 0}]}, "ground_state": {"method": "r²SCAN+U+rVV10", "program": "dft", "energy_above_hull_meV_per_atom": 37}, "notes_on_the_results": {"notes": ["By their coarse meshes of k-points, the list's energies can be several meV off.", "The lowest orders that were compared lie within 1 meV per magnetic atom of each other, so in this method the crystal would order only below about 10 K, if at all, unless other pairs of spins couple more strongly.", "Spins are opposed in all of the Co–Co pairs at 5.12 Å and in none at 6.16 Å. The spins form alternating (100) layers, 3.9 Å apart.", "This is the lowest state found from 11 collinear starts. The list's distances and energies, per Co, are from rougher runs with fewer k-points, on the structure relaxed from parallel spins. With the full k-points, and relaxed only where that promised a gain, this state lies 0.8 meV per Co below parallel spins. Relaxing this order promised next to no gain, so its structure is the one to which the parallel start relaxed. The list leaves out further states, from −0.4 up.", "The electrons with a U may settle in several states, and this is the lowest that a search found in this cell."]}}